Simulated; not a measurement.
{"series": "Monolayers with Se on the site of an anion beside a vacancy on the site of an anion across the layer", "what_changes": "the host", "about": "These values are gathered from the members' own records, and the series may have further members that aren't given here. A pair of members is compared in the methods that have both. The methods disagree on it if two put it in opposite orders, each by more than any stated margin, and it's otherwise too close to tell if one is within that margin. Signs are counted likewise. A percentage is null where the mean size is within the margin. Agreement between methods doesn't show that they're right.", "quantities": [{"quantity": "the neutral defect's formation energy, with every element from its own phase, in eV", "methods_and_checks": ["Plane-wave DFT, of single defects or pairs in free-standing monolayers, in cells of 72 to 252 sites at Γ, with no spin–orbit coupling. Each charge's lowest shape and spin was searched for, and charged cells are corrected to a lone defect. HSE06, r²SCAN+rVV10 and rev-vdW-DF2 are relaxed on their own lattices. The screened hybrid, whose exact exchange follows the sheet's screening, is a single point on HSE06's structure. X_Y is X on a site of Y, v a vacancy, ad an adatom and i an interstitial. The levels missed their lab check, by about 15% of the gap against 12 that were measured on substrates, and ordered those no better than chance. HSE06's type of doping was right in 24 of 26 cases. No formation energy was checked against a measurement."], "members": [{"member": "Se_S–v_S(across) in MoS₂", "HSE06": 3.31, "r²SCAN+rVV10": 3.41, "rev-vdW-DF2": 3.32}, {"member": "Se_S–v_S(across) in WS₂", "HSE06": 3.52, "r²SCAN+rVV10": 3.62, "rev-vdW-DF2": 3.5}, {"member": "Se_Te–v_Te(across) in MoTe₂", "HSE06": 1.87, "r²SCAN+rVV10": 1.8, "rev-vdW-DF2": 1.66}, {"member": "Se_S–v_S(across) in HfS₂", "note": "A carrier spreads over the cell, so this value depends on the cell's size. In r²SCAN+rVV10 it moves by +0.25 eV from Γ to the zone's boundary.", "HSE06": 4.39, "r²SCAN+rVV10": 4.33, "rev-vdW-DF2": 3.77}, {"member": "Se_S–v_S(across) in SnS₂", "HSE06": 1.94, "r²SCAN+rVV10": 2.21, "rev-vdW-DF2": 1.71}], "agreement": {"margin": 0.1, "all methods": {"on_each_member's_sign": {"agree": 5, "disagree": 0}, "on_each_pair's_order": {"agree": 9, "disagree": 0, "too_close_to_tell": 1}}, "r²SCAN+rVV10 against HSE06": {"on_each_member's_sign": {"agree": 5, "disagree": 0}, "on_each_pair's_order": {"agree": 9, "disagree": 0, "too_close_to_tell": 1}, "mean_difference": 0.068, "mean_absolute_difference_as_percent_of_the_mean_size": 4.0, "mean_absolute_difference_in_changes_between_members_as_percent_of_their_mean_size": 12.7}, "rev-vdW-DF2 against HSE06": {"on_each_member's_sign": {"agree": 5, "disagree": 0}, "on_each_pair's_order": {"agree": 9, "disagree": 0, "too_close_to_tell": 1}, "mean_difference": -0.214, "mean_absolute_difference_as_percent_of_the_mean_size": 7.3, "mean_absolute_difference_in_changes_between_members_as_percent_of_their_mean_size": 22.2}}}, {"quantity": "the (+1/0) level, in eV above the middle of each method's own gap", "methods_and_checks": ["Plane-wave DFT, of single defects or pairs in free-standing monolayers, in cells of 72 to 252 sites at Γ, with no spin–orbit coupling. Each charge's lowest shape and spin was searched for, and charged cells are corrected to a lone defect. HSE06, r²SCAN+rVV10 and rev-vdW-DF2 are relaxed on their own lattices. The screened hybrid, whose exact exchange follows the sheet's screening, is a single point on HSE06's structure. X_Y is X on a site of Y, v a vacancy, ad an adatom and i an interstitial. The levels missed their lab check, by about 15% of the gap against 12 that were measured on substrates, and ordered those no better than chance. HSE06's type of doping was right in 24 of 26 cases. No formation energy was checked against a measurement."], "members": [{"member": "Se_S–v_S(across) in MoS₂", "note": "HSE06's gap is 2.22 eV.", "HSE06": -1.24, "screened hybrid": -1.22}, {"member": "Se_S–v_S(across) in WS₂", "note": "No such level was found in or near the gap."}, {"member": "Se_Te–v_Te(across) in MoTe₂", "note": "HSE06's gap is 1.57 eV. At the charge +1 the carrier is lower when spread over the cell in HSE06 and r²SCAN+rVV10, where a higher state that holds it is counted.", "HSE06": -1.06, "screened hybrid": -1.04, "r²SCAN+rVV10": -0.99}, {"member": "Se_S–v_S(across) in HfS₂", "note": "HSE06's gap is 2.18 eV. A carrier spreads over the cell, so this is a shallow, band-like level whose depth is mostly set by the cell's size, above all in the screened hybrid. In r²SCAN+rVV10 it moves by +0.09 eV from Γ to the zone's boundary.", "HSE06": 0.82, "screened hybrid": 0.85, "r²SCAN+rVV10": 0.58, "rev-vdW-DF2": 0.38}, {"member": "Se_S–v_S(across) in SnS₂", "note": "HSE06's gap is 2.52 eV.", "HSE06": 0.07, "screened hybrid": 0.08, "r²SCAN+rVV10": 0.03, "rev-vdW-DF2": -0.08}], "agreement": {"margin": 0.1, "all methods": {"on_each_member's_sign": {"agree": 3, "disagree": 0, "too_close_to_tell": 1}, "on_each_pair's_order": {"agree": 6, "disagree": 0}}, "screened hybrid against HSE06": {"on_each_member's_sign": {"agree": 3, "disagree": 0, "too_close_to_tell": 1}, "on_each_pair's_order": {"agree": 6, "disagree": 0}, "mean_difference": 0.02, "mean_absolute_difference_as_percent_of_the_mean_size": 2.5, "mean_absolute_difference_in_changes_between_members_as_percent_of_their_mean_size": 0.8}, "r²SCAN+rVV10 against HSE06": {"on_each_member's_sign": {"agree": 2, "disagree": 0, "too_close_to_tell": 1}, "on_each_pair's_order": {"agree": 3, "disagree": 0}, "mean_difference": -0.07, "mean_absolute_difference_as_percent_of_the_mean_size": 17.9, "mean_absolute_difference_in_changes_between_members_as_percent_of_their_mean_size": 16.5}, "rev-vdW-DF2 against HSE06": {"on_each_member's_sign": {"agree": 1, "disagree": 0, "too_close_to_tell": 1}, "on_each_pair's_order": {"agree": 1, "disagree": 0}, "mean_difference": -0.295, "mean_absolute_difference_as_percent_of_the_mean_size": 66.3, "mean_absolute_difference_in_changes_between_members_as_percent_of_their_mean_size": 38.7}}}, {"quantity": "the (0/-1) level, in eV above the middle of each method's own gap", "methods_and_checks": ["Plane-wave DFT, of single defects or pairs in free-standing monolayers, in cells of 72 to 252 sites at Γ, with no spin–orbit coupling. Each charge's lowest shape and spin was searched for, and charged cells are corrected to a lone defect. HSE06, r²SCAN+rVV10 and rev-vdW-DF2 are relaxed on their own lattices. The screened hybrid, whose exact exchange follows the sheet's screening, is a single point on HSE06's structure. X_Y is X on a site of Y, v a vacancy, ad an adatom and i an interstitial. The levels missed their lab check, by about 15% of the gap against 12 that were measured on substrates, and ordered those no better than chance. HSE06's type of doping was right in 24 of 26 cases. No formation energy was checked against a measurement."], "members": [{"member": "Se_S–v_S(across) in MoS₂", "note": "HSE06's gap is 2.22 eV.", "HSE06": 0.63, "screened hybrid": 0.68, "r²SCAN+rVV10": 0.67, "rev-vdW-DF2": 0.74}, {"member": "Se_S–v_S(across) in WS₂", "note": "HSE06's gap is 2.36 eV.", "HSE06": 0.83, "screened hybrid": 0.83, "r²SCAN+rVV10": 0.83, "rev-vdW-DF2": 0.83}, {"member": "Se_Te–v_Te(across) in MoTe₂", "note": "HSE06's gap is 1.57 eV.", "HSE06": 0.31, "screened hybrid": 0.4, "r²SCAN+rVV10": 0.41, "rev-vdW-DF2": 0.52}, {"member": "Se_S–v_S(across) in HfS₂", "note": "No such level was found in or near the gap."}, {"member": "Se_S–v_S(across) in SnS₂", "note": "HSE06's gap is 2.52 eV.", "HSE06": 1.34, "screened hybrid": 1.32, "r²SCAN+rVV10": 1.19}], "agreement": {"margin": 0.1, "all methods": {"on_each_member's_sign": {"agree": 4, "disagree": 0}, "on_each_pair's_order": {"agree": 5, "disagree": 0, "too_close_to_tell": 1}}, "screened hybrid against HSE06": {"on_each_member's_sign": {"agree": 4, "disagree": 0}, "on_each_pair's_order": {"agree": 6, "disagree": 0}, "mean_difference": 0.03, "mean_absolute_difference_as_percent_of_the_mean_size": 5.1, "mean_absolute_difference_in_changes_between_members_as_percent_of_their_mean_size": 11.6}, "r²SCAN+rVV10 against HSE06": {"on_each_member's_sign": {"agree": 4, "disagree": 0}, "on_each_pair's_order": {"agree": 6, "disagree": 0}, "mean_difference": -0.0025, "mean_absolute_difference_as_percent_of_the_mean_size": 9.3, "mean_absolute_difference_in_changes_between_members_as_percent_of_their_mean_size": 24.0}, "rev-vdW-DF2 against HSE06": {"on_each_member's_sign": {"agree": 3, "disagree": 0}, "on_each_pair's_order": {"agree": 2, "disagree": 0, "too_close_to_tell": 1}, "mean_difference": 0.107, "mean_absolute_difference_as_percent_of_the_mean_size": 18.1, "mean_absolute_difference_in_changes_between_members_as_percent_of_their_mean_size": 40.4}}}]}